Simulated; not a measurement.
{"formula": "DyZnGa", "space_group": "P6_3/mmc", "property": "plasma frequency and Fermi velocity", "method": {"name": "r²SCAN", "program": "Our DFT code and BoltzTraP2 26.3.1", "known_error": "In our tests on 28 metals, its plasma frequencies missed the measured ones by 13% in the median and were mostly too high, most of all in the magnets Fe and FeSn, at 1.7 and 2.6 times the measured."}, "notes": ["BoltzTraP2 interpolated the bands from 135 irreducible k-points. The sums over the Fermi surface are at 300 K, without spin–orbit coupling. The plasma frequency is Drude's, unscreened. All electrons are taken to have one mean free path λ, which isn't calculated. Correlations that make electrons heavier are left out.", "The remaining notes are on the crystal's structure and ground state.", "A real form can lie above another if it is made at high pressure or temperature. DFT can also misrank two forms, as r²SCAN puts rutile above anatase, and hcp Co above bcc.", "Dy is calculated as trivalent, with its 4f electrons held in the core, so their moment and levels are left out. Its PAW file is pslibrary's, regenerated with an added f projector that was set by agreement with VASP."], "caution": "The crystal's structure or ground state is in some doubt; see the notes after the results.", "values": {"plasma_frequency_eV": 3.85, "rms_fermi_velocity_1e5_m_per_s": 5.49, "resistivity_times_mean_free_path_1e-16_ohm_m2": 21.1, "lowest_plasma_frequency_eV": 2.41, "highest_plasma_frequency_eV": 4.39, "resistivity_times_mean_free_path_along_best_axis_1e-16_ohm_m2": 17.4, "resistivity_times_mean_free_path_along_worst_axis_1e-16_ohm_m2": 36.8}, "structure": {"cell": {"a": 4.341, "c": 7.301}, "sites": [["Dy", "2a", 0, 0, 0], ["Zn", "2c", "1/3", "2/3", 0.25], ["Ga", "2d", "1/3", "2/3", 0.75]], "relaxed_in": "r²SCAN", "starting_structure": "a calculated one from the Materials Project"}, "ground_state": {"method": "r²SCAN", "program": "our DFT code", "energy_above_hull_meV_per_atom": 29, "magnetic_order_without_4f_moments": "none"}, "notes_on_the_results": {"notes": ["The plasma frequency is 4.39 eV in the ab plane and 2.41 along c, with a root mean square of 3.85. On their own k-mesh, these sums have 0.37 states per eV and atom at the Fermi level.", "The resistivity times λ is 17.4 × 10⁻¹⁶ Ω m² in the ab plane and 36.8 along c, with a harmonic mean of 21.1.", "The remaining notes are on the crystal's structure and ground state.", "The crystal lies 29 meV per atom above another structure of this formula, one built by analogy with a form of ErZnGa, in space group P6_3mc."]}, "run_times": {"this_property": ["Our DFT code, r²SCAN single point with band energies, 2 runs (6 atoms, 486 k-points): 12 s (bands at 64 k-points) and 19 s (bands at 135 k-points) on 4 vCPUs (AMD EPYC).", "Our DFT code, r²SCAN single point with band energies (6 atoms, 486 k-points, bands at 320 k-points): 10 s on 16 vCPUs (AMD EPYC).", "BoltzTraP2, band interpolation and Boltzmann transport, 2 runs (6 atoms, 6 bands): 11 s (64 irreducible k-points) and 11 s (135 irreducible k-points) on 4 vCPUs (AMD EPYC).", "Together these used 6.2 vCPU-minutes."]}}